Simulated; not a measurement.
{"formula": "Co5Ni", "space_group": "C2/m", "property": "orbital make-up of the electronic states", "method": {"name": "r²SCAN, with Löwdin's projections of the states", "program": "our DFT code", "known_error": "In our tests on 61 crystals, our DFT code and VASP agreed within 0.05 eV on a centre and 1 point on a share nine times in ten, but another choice of orbitals often changes a share by 10 to 60% of itself, and typically moves a centre by 0.1 eV, or by 0.3 for an early metal's d and 0.7 for a metal's p."}, "notes": ["Our DFT code projects the states on free atoms' orbitals, made orthogonal by Löwdin's method, and our own script averages over energy, so counts and shares are approximate.", "A shell's centre is the mean energy of the middle 80% of its filled states, over all its element's atoms, and its marks are the means around their 10% and 90% points. Its count includes its share of the bonds, so a formally empty shell has one too.", "Energies are from the Fermi level, and states are counted down to −12 eV. A shell may have gaps between its marks, so its centre is a mean and needn't be a level. Weight in a distant band can pull a mark far out, and the centre too.", "Densities of states are of both spins, and are converged to about 5%, except beside narrow peaks and in dips. Those at the Fermi level are averaged over about 0.1 eV, so beside a steep edge they take in its tail.", "The rest of the states lies in shells that aren't named, such as most elements' outer s, or in no orbital, as between the atoms. Most metals' empty p shells aren't projected on, so their neighbours' counts and shares take in part of that weight.", "The remaining notes are on the crystal's structure and ground state.", "r²SCAN puts the magnetic metals Cr, Fe and Co too low in energy beside many of their compounds, so one that has been made can seem unstable, most of all where that element is among its competing phases.", "r²SCAN can give a metal moments that are too large, or that the real one lacks, and can choose the wrong order."], "values": {"filled_shells": {"Co 3d": {"electrons_per_atom": 7.7, "centre_eV": -2.99, "lower_mark_eV": -5.1, "upper_mark_eV": -1.0}, "Ni 3d": {"electrons_per_atom": 8.8, "centre_eV": -2.46, "lower_mark_eV": -4.5, "upper_mark_eV": -0.9}}, "states_at_the_fermi_level_per_eV_per_atom": 0.86, "mean_states_per_eV_per_atom_in_ranges_from_the_fermi_level": {"−1.5 to 0 eV": 1.05, "−0.3 to 0 eV": 0.81, "0 to 0.3 eV": 0.89, "0 to 1.5 eV": 1.15}, "shares_at_the_fermi_level_percent": {"Co 3d": 73, "Ni 3d": 16, "the rest": 11}, "states_at_the_fermi_level_per_eV_per_atom_of_its_element": {"Co 3d": 0.76, "Ni 3d": 0.81}}, "structure": {"cell": {"a": 7.84, "b": 3.505, "c": 4.949, "beta": 108.5}, "sites": [["Co", "2a", 0, 0, 0], ["Co", "4i", 0.3332, 0, 0.1676], ["Co", "4i", 0.3334, 0, 0.6669], ["Ni", "2c", 0, 0, 0.5]], "relaxed_in": "r²SCAN", "starting_structure": "a calculated one from the Alexandria database"}, "ground_state": {"method": "r²SCAN", "program": "our DFT code", "energy_above_hull_meV_per_atom": 24, "magnetic_order": "ferromagnetic"}, "notes_on_the_results": {"notes": ["Within 1.5 eV of the Fermi level the density of states, per eV and atom and averaged over about 0.1 eV, is highest (2.14) at the lower end of that range. Within 1.5 eV of the Fermi level it is lowest (0.58) at the upper end of that range."]}, "run_times": {"this_property": ["Our DFT code, r²SCAN single point with density of states (6 atoms, 968 k-points, 6,174-point k-mesh for the density of states, spin-polarised): 94 s on 16 vCPUs (AMD EPYC)."]}}